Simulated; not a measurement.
{"formula": "KIO4", "space_group": "I4_1/a", "property": "the electronic and static permittivities, Born charges and optical vibrations at Γ", "method": {"name": "the dielectric response, starting from the crystal as relaxed in r²SCAN+rVV10", "program": "our DFT code", "run_in": "r²SCAN+rVV10", "as_run": ["Our DFT code calculated the response to a field by perturbation theory in r²SCAN, and the vibrations at Γ from displacements in r²SCAN+rVV10, for the relaxed crystal."], "by_quantity": ["birefringence: r²SCAN, of the electrons alone, at long wavelengths; in size", "electronic permittivity: r²SCAN", "refractive index: r²SCAN, of the electrons alone, at long wavelengths"], "in_general": "Perturbation theory gives the electronic permittivity and, except in most magnets, the Born charges. Where it can't take the ground state's functional, another stands in. Harmonic vibrations give the ions' part. Against measurements, r²SCAN's electronic permittivity was typically 5% off (HSE06's 2%), at worst 31% high or 66% low, and the top frequency 3%. Across 120 crystals, r²SCAN's static permittivity was typically 4% off below 20, and 21% above. Our DFT code gives the electrons' response and force constants. A repeat uses VASP. Our own scripts take slopes where runs give only forces or Berry phases, impose symmetry and sum rules, find the modes, and apply Gonze and Lee's formulas."}, "notes": ["Our DFT code calculated the response to a field by perturbation theory in r²SCAN, and the vibrations at Γ from displacements in r²SCAN+rVV10, for the relaxed crystal."], "structure": {"origin_choice": 2, "cell": {"a": 5.682, "c": 12.311}, "sites": [["K", "4a", 0, 0.25, 0.125], ["I", "4b", 0, 0.25, 0.625], ["O", "16f", 0.1371, 0.0301, 0.7056]], "relaxed_in": "r²SCAN+rVV10", "starting_structure": "a calculated one from the Materials Project"}, "values": {"electronic_permittivity": "2.72 (in r²SCAN)", "static_permittivity": 5.7, "refractive_index": "1.649 (in r²SCAN)", "birefringence": "0.035 (in r²SCAN)", "lowest_optical_vibration_at_Γ_in_cm⁻¹": 74, "highest_vibration_at_Γ_without_the_longitudinal_shift_in_cm⁻¹": 860, "highest_vibration_at_Γ_with_the_longitudinal_shift_in_cm⁻¹": 886}, "notes_on_the_results": {"notes": ["Electronic permittivity ε∞, with the ions held: 2.68 in the plane of a and b and 2.79 along c, with a mean of 2.72. Well below the gap and above the vibrations, the mean gives a refractive index of 1.649, and the birefringence is 0.035, with the higher index for a field along c.", "Born charges in e, as means over directions: K +1.31, I +3.51 (principal values +3.29, +3.29 and +3.94), O −1.20 (principal values −1.69, −1.00 and −0.92).", "Static permittivity, with the ions free and the cell held: 5.90 in the plane of a and b and 5.39 along c, with a mean of 5.73. Of the 3.01 that the ions add to the mean, 1.12 comes from the vibration at 104 cm⁻¹ (kinetic energy 83% O and 17% K), 0.46 from that at 155 cm⁻¹ (66% K, 23% O and 11% I) and 0.43 from that at 302 cm⁻¹ (82% O and 18% I). The polar vibrations' mean frequency, weighted by what each adds and taken over inverse squares, is 143 cm⁻¹.", "Optical vibrations at Γ, without the longitudinal shift, run from 74 to 860 cm⁻¹, and number 33. The lowest one's kinetic energy is 66% I, 21% O and 13% K, and the highest one's 84% O and 16% I. With the field that a long polar wave brings, the highest frequency in any direction is 886 cm⁻¹."]}, "run_times": {"this_calculation": ["Our DFT code, r²SCAN+rVV10 finite-difference Γ-point phonons with their ground state (12 atoms, 4×4×4 k-mesh): 10 min on 16 vCPUs (Intel Xeon).", "Our DFT code, r²SCAN DFPT permittivity and Born charges with their ground state (12 atoms, 4×4×4 k-mesh, 4×4×4 k-mesh for the field's response in a reduced basis): 54 s on 16 vCPUs (AMD EPYC).", "Together these used 3.0 vCPU-hours."]}}